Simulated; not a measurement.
{"property": "binding of a point defect to a dislocation", "host": "SiC", "host_structure": "4H", "dislocation": "threading edge (a-type) dislocation", "burgers_vector": "1/3⟨11-20⟩, 3.08 Å long", "line": "[0001]", "glide_plane": "{1-100}", "form": "a bonding from a further search", "defect": "interstitial H", "series": ["Interstitials at the threading edge (a-type) dislocation in 4H-SiC, by defect", "Interstitial H at the dislocations of 4H-SiC, by dislocation"], "definition": "The defect's energy in the perfect crystal less that at its best place found at the core, each over the same cell without it, so that a positive value means attraction. The defect is defined by the atoms added and removed, and may take any shape. The main value has the Fermi level at the middle of each method's own gap, and on each side the charge that HSE06 makes stable there, among those found. The cores' own bands keep their filling.", "cell": "A periodic cell of 480 atoms, 10.1 Å long along the line, has two straight dislocations of opposite sign. Each lies 14 Å from the nearest other, and the cell was strained to cancel its mean stress, except along the line. One dislocation takes the defect.", "method": "Plane-wave PAW DFT in our DFT code, at 0 K, with no vibrations or spin–orbit coupling. Every run has a cutoff of 330 eV (the middle of its fade, and below the program's default for many elements) and Gaussian smearing of 0.01 eV. r²SCAN relaxed the structures, at its own lattice. The values in HSE06 and a dielectric-dependent r²SCAN hybrid (15.1% exact exchange, which is 1/ε∞ in r²SCAN) are single points on those. Each supercell's energy follows our DFT code's search for lower electronic states, magnetic ones included. The reference is a perfect supercell of 480 atoms with the same length along the line. Forces are under 0.02 eV/Å, at the k-point (¼, ¼, ¼). Charged cells have Kumagai and Oba's correction, with r²SCAN's static permittivity (a mean of 10.0), and the two cells are aligned by the potential at the atoms farthest from the cores. A charge counts only where our own test finds its carriers bound to the defect, and not spread through the cell or along a core. A carrier that only a hybrid's own relaxation would trap is missed.", "search": "At the core the learned potential PET-MAD made 96 relaxations, from unlike hollows and other places and from random leaps. At each charge of the main search another learned potential relaxed 76 starts. DFT relaxed 18 structures: the lowest of those, and at other charges its own lowest and some with a bond opened. The perfect crystal was searched likewise, with 14 in DFT.", "known_errors": "This kind of calculation missed its small check against measurements. In Si, r²SCAN binds neutral O 44% and neutral B 90% more strongly than measured, and neutral Au 53% more weakly, though measurements average over sites. A weaker check of sites, mostly against images of nitride alloys, passed with 9 of 10: in eight cases in GaN, AlN and diamond (four from one experiment) r²SCAN puts the solute on the observed side of the core, as its size alone would, and in GaN it picks the dislocation that gathers more Al, but not the one that gathers more Mg. Binding energies in other hosts, and the charge levels, are unchecked. In 15 repeats, a cell with 1.8 times the atoms changed r²SCAN's binding by 0.025 eV (3%) on average, and by up to 0.08 eV (20%) for a charged dopant in GaAs. In 5, a longer line changed it by 0.016 eV (1%) on average. In 29 random cases, two searches from different seeds, one twice as wide and neither with exchanges of atoms, gave main values within 0.05 eV in 25. For a vacancy and an interstitial in SiC they differed by 0.6 and 0.7 eV (19 and 66%). In 6 cases the energy at some charge differed by over 0.1 eV, so the other charges and the levels are less sure. On 67 bindings in 14 semiconductors, r²SCAN in VASP differed by 0.024 eV (2%) on average, and at most by 0.18 eV (43%), for Cu in InP. That leaves out five in which VASP ended in another spin state, and those in which it gave no value. In 58 tests of r²SCAN, PBEsol and RPBE on small cells, these settings gave forces within 0.5% of those at 600 eV with the default cores.", "doubts": ["Some of these results are doubtful; see the notes after them."], "charge": {"at_the_core": -1, "in_the_perfect_crystal": 1}, "binding_energy_eV": {"r²SCAN": 3.92, "HSE06": 3.67, "dielectric-dependent r²SCAN hybrid": 3.82}, "agreement": "All find attraction. They span 0.25 eV, or 7% of their mean size.", "by_charge": {"+3": {"r²SCAN at the core": "leaves holes in a band", "r²SCAN in the perfect crystal": "leaves holes in a band"}, "+2": {"r²SCAN at the core": "1 C at 1.11 Å, 1.0 μB, but not stable while the clean core is neutral, so the core itself may hold these carriers", "r²SCAN in the perfect crystal": "not calculated"}, "+1": {"r²SCAN at the core": "1 C at 1.09 Å, 0.0 μB", "r²SCAN in the perfect crystal": "1 C at 1.11 Å, 0.0 μB", "binding_eV": {"r²SCAN": 3.29, "HSE06": 3.29}}, "0": {"r²SCAN at the core": "1 C at 1.10 Å, 1.0 μB", "r²SCAN in the perfect crystal": "3 Si + 6 C at 1.90–2.26 Å, 1.0 μB", "binding_eV": {"r²SCAN": 4.4}}, "−1": {"r²SCAN at the core": "1 C at 1.10 Å, 0.0 μB", "r²SCAN in the perfect crystal": "4 Si + 3 C at 1.79–2.23 Å, 0.0 μB", "binding_eV": {"r²SCAN": 4.02, "HSE06": 4.08}}, "−3": {"r²SCAN at the core": "changes the other dislocation's bonds, probably by passing carriers to it", "r²SCAN in the perfect crystal": "leaves electrons in a band"}}, "charge_levels": {"about": "Transitions between the charges that count, in eV above the perfect crystal's valence edge, so with no shallow, hydrogen-like ones. HSE06 has only the charges that r²SCAN makes stable in or near its gap, at the core or in the crystal. The core's are given only within the window in which the clean core stays neutral, as judged by the clean array's bands and by opening or forming a bond to trap two carriers, with like trials of one. Here it's narrowed by a deeper trap, which separate runs found by relaxing a guest's charged form without the guest.", "r²SCAN": {"crystal's_gap": 2.61, "in_the_perfect_crystal": {"+1/−1": 1.35}, "window": [0.69, 1.22], "at_the_core": {"+1/0": 0.79}, "binding_eV_with_the_Fermi_level_at_the_window's_ends": [3.29, 3.75]}, "HSE06": {"crystal's_gap": 3.14, "in_the_perfect_crystal": {"+1/−1": 1.78}, "window": [0.97, 1.71], "at_the_core": {"+1/0": 1.2, "0/−1": 1.56}, "binding_eV_with_the_Fermi_level_at_the_window's_ends": [3.29, 3.95]}}, "by_place": {"about": "r²SCAN's binding at each unlike place that it relaxed, with the charge +1 there and in the perfect crystal.", "columns": ["x from the core's middle (Å)", "y", "the clean site's volume (% over the crystal's)", "nearest atoms", "binding (eV)"], "rows": [[0.3, -0.2, 21.1, "1 C at 1.09 Å", 3.29], [0.3, 0.9, 12.8, "1 C at 1.10 Å", 3.23], [-1.0, -0.1, 14.7, "1 C at 1.11 Å", 3.13], [0.2, 0.3, 18.1, "2 Si at 1.63–1.72 Å", 2.23]]}, "structures_in_r²SCAN": {"about": "Of the main states. Atoms are given in Å from the guest, with z along the line, and at the core y normal to {1-100}. The crystal's nearest neighbours are 1.89 Å apart. An interstitial's clean site is the six nearest atoms of the clean cell. A Löwdin charge depends on its basis, and suits only a comparison of the two places.", "clean_core": {"period_ang": 10.08, "in_10.08_ang_of_line": {"rings_of_3_4_5_or_7_atoms": {"4": 1, "5": 2, "7": 2}, "atoms_without_their_four_usual_neighbours": {"C bonded to 1 C and 3 Si": 2, "C bonded to 3 Si": 3, "Si bonded to 3 C": 3, "Si bonded to 3 C and 1 Si": 2}}, "shortest_and_longest_bonds_ang": {"Si–C": [1.74, 2.07], "Si–Si": [2.21, 2.21], "C–C": [1.63, 1.63]}, "least_and_greatest_bond_angle_deg": [81, 135]}, "at_the_core": {"ang_from_the_core's_middle": 0.4, "side": "level with its middle", "clean_site's_Voronoi_volume_percent_over_the_crystal's": 21.1, "electron's_potential_energy_at_the_clean_site_over_the_far_atoms'_eV": 0.05, "nearest_atoms": "1 C at 1.10 Å", "host_atoms_that_moved_over_0.3_bonds": 0, "Lowdin_charge_e": 0.19, "moment_added_to_the_cell_muB": 0.0, "charge_correction_eV": 0.07, "atoms": ["H 0.00 0.00 0.00", "C 0.75 -0.70 -0.41", "C -0.10 2.13 -0.43", "Si 2.38 0.17 0.18", "Si 0.64 -0.41 -2.28", "Si 0.28 -2.43 0.21", "Si -2.43 0.47 0.18", "Si -0.04 1.98 -2.25", "C -2.25 0.21 2.03", "C 0.15 -2.36 2.11", "C 2.39 0.17 2.07", "Si -1.07 1.40 2.71", "Si 1.15 1.34 2.71", "Si 1.39 2.92 0.19", "Si -1.46 3.05 0.19"]}, "in_the_perfect_crystal": {"nearest_atoms": "1 C at 1.11 Å", "host_atoms_that_moved_over_0.3_bonds": 0, "Lowdin_charge_e": 0.26, "moment_added_to_the_cell_muB": 0.0, "charge_correction_eV": 0.09, "atoms": ["H 0.00 0.00 0.00", "C -0.96 -0.56 0.07", "Si -1.05 1.32 0.79", "Si 0.62 -1.57 0.79", "C 0.53 2.09 0.12", "C 2.08 -0.59 0.12", "Si -1.01 -0.59 -1.86", "Si 2.09 1.20 0.75", "Si 0.54 2.10 -1.79", "Si 2.09 -0.58 -1.79", "C -1.00 1.20 -2.42", "C 0.55 -1.47 -2.42", "Si -2.55 -1.47 0.76", "C -1.00 1.21 2.64", "C 0.55 -1.48 2.64", "Si 0.55 0.31 3.26", "C -2.56 2.11 0.11", "C 0.55 -3.28 0.11"]}}, "notes_on_the_results": {"doubts": ["In r²SCAN the clean cell would itself take up charge at that Fermi level, so the neutral line isn't the true reference there.", "The cell's two cores are bonded differently, and the defect's has more dangling bonds than the other, so a better rebuilt core would probably bind less."]}, "run_times": ["r²SCAN relaxation of the host alone in the dipole's cell, with a search for lower electronic states, in our DFT code (480 atoms): 604 s on 16 vCPUs (AMD EPYC).", "a search of a defect's sites and shapes, with the learned potential PET-MAD, 2 runs (480 atoms): 409 to 412 s each on 16 vCPUs (AMD EPYC).", "r²SCAN relaxation of the defect in the dipole's cell, with a search for lower electronic states, in our DFT code, 18 runs (481 atoms): 21 to 99 s each on one H100.", "relaxations with a learned potential, and not DFT, 11 runs (481 atoms): 15 to 24 s each on one shared H100.", "HSE06 single point of the defect in the dipole's cell, with a search for lower electronic states, in our DFT code, 4 runs (481 atoms): 24 to 30 s each on one H100.", "HSE06 single point of the host alone in the dipole's cell, with a search for lower electronic states, in our DFT code (480 atoms): 24 s on one H200.", "r²SCAN relaxation of carriers that the clean core traps, in the dipole's cell, with a search for lower electronic states, in our DFT code, 13 runs (480 atoms): 650 to 3,974 s each on 16 vCPUs (AMD EPYC, Intel Xeon).", "HSE06 single point of carriers that the clean core traps, in the dipole's cell, with a search for lower electronic states, in our DFT code, 2 runs (480 atoms): 26 to 27 s each on one H200.", "HSE06 single point of carriers that the clean core traps, in the dipole's cell, with a search for lower electronic states, in our DFT code, 4 runs (480 atoms): 965 to 1,802 s each on 16 vCPUs (AMD EPYC, AMD EPYC 9755, Intel Xeon).", "r²SCAN relaxation of the host after the guest has left, in the dipole's cell, with a search for lower electronic states, in our DFT code (480 atoms): 831 s on 16 vCPUs (Intel Xeon).", "dielectric-dependent r²SCAN hybrid single point of the defect in the dipole's cell, with a search for lower electronic states, in our DFT code (481 atoms): 34 s on one H100.", "dielectric-dependent r²SCAN hybrid single point of the host alone in the dipole's cell, with a search for lower electronic states, in our DFT code (480 atoms): 31 s on one H200.", "r²SCAN relaxation of the host alone in the perfect supercell, with a search for lower electronic states, in our DFT code (480 atoms): 204 s on 16 vCPUs (AMD EPYC).", "r²SCAN relaxation of the defect in the perfect supercell, with a search for lower electronic states, in our DFT code, 14 runs (481 atoms): 15 to 38 s each on one H100.", "HSE06 single point of the defect in the perfect supercell, with a search for lower electronic states, in our DFT code, 2 runs (481 atoms): 28 to 29 s each on one H100.", "HSE06 single point of the host alone in the perfect supercell, with a search for lower electronic states, in our DFT code (480 atoms): 27 s on one H100.", "dielectric-dependent r²SCAN hybrid single point of the defect in the perfect supercell, with a search for lower electronic states, in our DFT code (481 atoms): 34 s on one H100.", "dielectric-dependent r²SCAN hybrid single point of the host alone in the perfect supercell, with a search for lower electronic states, in our DFT code (480 atoms): 33 s on one H100."]}